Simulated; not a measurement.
{"formula": "Yb2Ti2O7", "space_group": "Fd-3m", "property": "relaxed structure and ground state", "method": {"name": "PBEsol", "program": "dft", "in_general": "The crystal is relaxed with density functional theory in a plane-wave PAW code, using PBEsol, a GGA functional, with spin. DFT starts from a learned potential's guess (PET-MAD or PET-OMat) where that lies near the starting structure, and from the starting structure too where the guess goes far. A few collinear magnetic orders are tried wherever a moment survives, and the relaxation keeps the starting symmetry unless such an order lowers it. All this is at 0 K, for perfectly ordered crystals, without zero-point energy, spin–orbit coupling, a Hubbard U or long-range dispersion forces.", "caveats": ["PBEsol puts Yb's filled 4f levels too high, which narrows the gap of a compound of divalent Yb or closes it, and its volume can be 10% too small.", "The ground state's runs didn't search the filling of the open d or f shell, so a state of lower energy, perhaps with a gap, may have been missed."]}, "notes": ["PBEsol puts Yb's filled 4f levels too high, which narrows the gap of a compound of divalent Yb or closes it, and its volume can be 10% too small."], "values": {"volume_Å3_per_atom": 11.35, "density_g_per_cm3": 7.37, "formation_energy_eV_per_atom": -3.135, "band_gap_eV": 0.0, "magnetic_order": "ferromagnetic", "net_spin_moment_μB_per_formula_unit": 2.0, "largest_atomic_spin_moment_μB": 0.77}, "structure": {"origin_choice": 2, "cell": {"a": 9.995}, "sites": [["Yb", "16c", 0, 0, 0], ["Ti", "16d", 0.5, 0.5, 0.5], ["O", "8a", 0.125, 0.125, 0.125], ["O", "48f", 0.4189, 0.125, 0.125]], "relaxed_in": "PBEsol", "starting_structure": "a measured one from the Crystallography Open Database", "before_relaxation": {"space_group": "Fd-3m", "origin_choice": 2, "cell": {"a": 10.034}, "sites": [["Yb", "16c", 0, 0, 0], ["Ti", "16d", 0.5, 0.5, 0.5], ["O", "8a", 0.125, 0.125, 0.125], ["O", "48f", 0.419, 0.125, 0.125]]}}, "measured": ["Measured at 293 K: a = 10.034 Å (Uno et al., Journal of the Ceramic Society of Japan 126, 341, 2018; COD 1549366). The relaxed volume is 1.2% smaller. In the measured cell, the relaxed fractional coordinates put every atom within 0.01 Å of its measured place."], "notes_on_the_results": {"notes": ["Relaxed Yb₂Ti₂O₇: space group Fd-3m, 22 atoms in the primitive cell, 11.35 Å³ per atom, 7.37 g/cm³", "Neighbours: Yb has 8 O (2 at 2.16 and 6 at 2.44 Å, the nearest two 180° apart). Ti has 6 O at 1.94 Å [TiO₆ octahedron, angles 83 to 97°]. O1 has 4 Yb at 2.16 Å. O2 has 2 Ti at 1.94 Å (131° apart) and 2 Yb at 2.44 Å. The shortest Yb–Yb distance is 3.53 Å, Yb–Ti 3.53 Å and Ti–Ti 3.53 Å.", "Formation energy: −3.135 eV per atom, from fcc Yb (space group Fm-3m), ω-Ti (space group P6/mmm; PBEsol puts this form 14 meV per atom lower than hcp Ti) and O₂ molecules.", "Magnetism: ferromagnetic, with a net moment of 2.00 μB per formula unit (μ₀M = 0.187 T). The moments within atomic spheres, whose radii are about 0.4 of each atom's shortest bond and so grow with it, are Yb 0.77, O1 0.12, O2 0.05 μB.", "This is the lowest state found from 14 collinear starts. On the structure relaxed from parallel spins, rougher runs with fewer k-points give the states these energies in meV per Yb, by the share of Yb–Yb pairs that are opposed: parallel, 0; 1/3 at 3.53 Å and 2/3 at 6.12 Å, +9.7; 2/3 at 3.53 Å and 2/3 at 6.12 Å, +16.4; 2/3 at 3.53 Å and 1/3 at 6.12 Å, +17.1. With the full k-points, and relaxed only where that promised a gain, the best other state lies 9.6 meV per Yb higher. The list leaves out the state without moments, which lies at +135.", "Band gap (PBEsol): none, so it is a metal. The density of states at the Fermi level, averaged over about 0.1 eV, is 0.93 per eV per atom. Its spin polarisation is 100%, in favour of the minority spin. It is a half-metal: the majority spin has a gap of 2.67 eV, with the Fermi level 0.25 eV above the gap's lower edge."]}, "run_times": {"this_calculation": ["PBEsol single point, 17 runs: from 4 s (22 atoms, 4×4×4 k-mesh, light settings) to 2.1 min (22 atoms, 432 k-points, spin-polarised) on 4 vCPUs, summing to 14 min.", "PBEsol single point (44 atoms, 216 k-points, spin-polarised): 9.1 min on 16 vCPUs (Intel Xeon).", "PBEsol relaxation (22 atoms, 6×6×6 k-mesh, spin-polarised, 6 steps): 33 s on 16 vCPUs (AMD EPYC).", "PBEsol single point with band energies, 2 runs (22 atoms, 432 k-points, spin-polarised): 35 s (bands at 2 k-points) and 59 s (bands at 45 k-points) on 16 vCPUs (Intel Xeon).", "Together these used 3.9 vCPU-hours."]}}